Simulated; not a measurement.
{"formula": "CuNi5S8", "space_group": "F-43m", "property": "magnetic moments under pressure", "method": {"name": "r²SCAN, from cells of slightly less and more volume with the shape and atoms relaxed, at 0 K", "program": "dft", "known_error": "In our tests of r²SCAN on three strongly magnetic metals, the net moment's fall with pressure was within 12% of the measured one in two of them, but three times too small in YFe₂, and in 29 crystals whose d ln m/d ln V was 1 or more, another meta-GGA found no magnetic order in half, and typically differed by a factor of two in the rest."}, "notes": ["The remaining notes are on the crystal's structure and ground state.", "Without a U, r²SCAN can turn an insulating sulfide or selenide with moments into a metal, as r²SCAN did GaV₄S₈ in our tests, though most such metals had no gap in HSE06 either.", "r²SCAN can give a metal moments that are too large, or that the real one lacks, and can choose the wrong order."], "structure": {"cell": {"a": 9.487}, "sites": [["Cu", "4a", 0, 0, 0], ["Ni", "4c", 0.25, 0.25, 0.25], ["Ni", "16e", 0.6249, 0.6249, 0.6249], ["S", "16e", 0.3836, 0.3836, 0.3836], ["S", "16e", 0.8644, 0.8644, 0.8644]], "relaxed_in": "r²SCAN", "starting_structure": "a calculated one from the Alexandria database"}, "values": {"log_moment_slope_with_log_volume": 5.64, "hydrostatic_bulk_modulus_GPa": 105}, "ground_state": {"method": "r²SCAN", "program": "dft", "energy_above_hull_meV_per_atom": 4, "magnetic_order": "ferrimagnetic"}, "notes_on_the_results": {"notes": ["With 2% less and more volume (steps of 0.02 in ln V), and the shape and atoms relaxed, in the same magnetic order, the pressure changes by +2.21 and −1.99 GPa, which is a bulk modulus of 105 GPa.", "The integral of the spin density's size, which is 0.24 μB per atom, changes by −11.40% when squeezed and by +11.16% when stretched, so d ln m/d ln V is 5.64. The net moment changes by +0.025 and −0.033 μB per formula unit."]}, "run_times": {"this_property": ["r²SCAN relaxation in a fixed cell, 3 runs (14 atoms, 432 k-points, spin-polarised): from 17 s to 21 s (both of those: 3 steps) on 16 vCPUs (AMD EPYC), summing to 57 s."]}}